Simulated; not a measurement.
{"formula": "AlNbO4", "space_group": "C2/m", "property": "surface energy and band edges", "of": {"face": "(0 1 0)", "termination": "AlNbO4, with AlNbO4 at 1.88 Å beneath it as cut"}, "method": {"name": "r²SCAN on a slab, with HSE06 for the band edges that are marked so", "program": "dft", "known_error": "In our tests on ten faces, ionisation energies were on average 0.4 eV off in HSE06 and 0.8 in r²SCAN, and up to 1.1 and 1.7 too low (MgO), and seven faces' affinities 0.3 and 0.4 eV off on average, and up to 0.9 and 1.2; the surface energy is untested."}, "notes": ["The band edges are the crystal's own, and leave out the face's states in the gap.", "The cut breaks 5.3 Al–O (1.93 Å) and 5.3 Nb–O (1.97 Å) bonds per nm², for the two new faces together.", "The slab is bare and stoichiometric. A learned potential (PET-OMat) chose its cut and starting positions, from which r²SCAN relaxed it, with its middle held. A reconstruction may have been missed.", "The remaining notes are on the crystal's structure and ground state.", "In a wide-gap oxide of Ti, V, Nb, Ta, Mo or W, the gap in r²SCAN is typically 0 to 15% below the measured edge of absorption, by our tests."], "values": {"surface_energy_J_per_m2": 1.12, "ionisation_energy_eV": 7.31, "electron_affinity_eV": 3.27, "ionisation_energy_hse06_eV": 8.07, "electron_affinity_hse06_eV": 2.95, "gap_at_face_eV": 3.43, "filled_surface_states_above_valence_top_eV": 0.47, "empty_surface_states_below_conduction_bottom_eV": 0.13, "tensile_surface_stress_averaged_over_directions_N_per_m": 1.6, "outer_atoms_move_out_from_slab_middle_A": {"Al": -0.14, "Nb": -0.06, "O": {"least": -0.09, "greatest": 0.36}}}, "structure": {"cell": {"a": 12.135, "b": 3.766, "c": 6.482, "beta": 107.76}, "sites": [["Al", "4i", 0.2021, 0, 0.3235], ["Nb", "4i", 0.1047, 0, 0.7369], ["O", "4i", 0.0572, 0, 0.3624], ["O", "4i", 0.1409, 0, 0.0265], ["O", "4i", 0.2631, 0, 0.6417], ["O", "4i", 0.3576, 0, 0.2965]], "relaxed_in": "r²SCAN", "starting_structure": "a calculated one from the Materials Project", "slab": {"atoms": 108, "thickness_A": 16.9, "surface_cell": {"a": 6.48, "b": 11.89, "gamma": 103.5}}}, "ground_state": {"method": "r²SCAN", "program": "dft", "energy_above_hull_meV_per_atom": 0, "magnetic_order": "none"}, "run_times": {"this_property": ["The learned potential PET-OMat, first guess at the structure, which DFT may not use (12 atoms): 8 s on 4 vCPUs (Intel Xeon).", "The learned potential PET-OMat, screening and relaxations of candidate slabs, 3 runs (at most 128 atoms): from 43 s (1 face) to 4.2 min (15 faces) on 16 vCPUs, summing to 6.2 min.", "r²SCAN relaxation in a fixed cell, 6 runs (cell with vacuum): from 15 s (24 atoms, 15 k-points, 4 steps) to 7.0 min (108 atoms, 6 k-points, 7 steps) on 16 vCPUs, summing to 10 min.", "r²SCAN single point, 7 runs: from 12 s (24 atoms, 8 k-points, cell with vacuum) to 68 s (24 atoms, 36 k-points, cell with vacuum) on 4 vCPUs, summing to 3.3 min.", "r²SCAN single point, 5 runs (cell with vacuum): from 12 s (36 atoms, 36 k-points) to 2.9 min (108 atoms, 8 k-points) on 16 vCPUs, summing to 4.0 min.", "r²SCAN single point with band energies, 3 runs (cell with vacuum): from 17 s (36 atoms, 36 k-points, bands at 32 k-points) to 2.8 min (108 atoms, 8 k-points, bands at 17 k-points) on 16 vCPUs (AMD EPYC), summing to 3.4 min.", "r²SCAN single point with band energies, 2 runs (12 atoms, bands at 1 k-point): 7 s (36 k-points) and 24 s (72 k-points) on 4 vCPUs (Intel Xeon).", "HSE06 single point with band energies (12 atoms, 36 k-points, bands at 5 k-points): 17 s on 16 vCPUs (AMD EPYC).", "HSE06 single point, 3 runs (cell with vacuum): from 55 s (24 atoms, 8 k-points) to 16 min (72 atoms, 4 k-points) on 16 vCPUs, summing to 18 min.", "Together these used 12 vCPU-hours.", "These runs were for 3 cuts of its faces together."]}}